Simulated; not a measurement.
{"step": "SiIOH* → OH* + SiI*", "face": "Mo₃Si(110)", "about": "Part of a network of reactions for the thermal atomic layer deposition of Mo3Si on itself. The slab was cut from the crystal at rev-vdW-DF2's lattice (a = 4.891 Å), and is 6.7 Å thick, with its lowest 44% of atoms held and Si outermost. In rev-vdW-DF2 it had the lowest surface energy of 15 endings of 5 low-index faces that aren't polar, each in its smallest cell, at chemical potentials midway between those of the film's equilibria with its two neighbouring solids. In rev-vdW-DF2's tests of this slab with Cl, CO and an adatom, a finer k-mesh than the energies' moved an energy of adsorption by up to 0.008 eV (0.5%), a wider cell (where the site was the same) by 0.005 eV (0.3%), and more held layers by 0.05 eV (3.1%), where the percentages are of those energies' mean size.", "method": "Plane-wave PAW DFT in our DFT code. rev-vdW-DF2 made the structures and vibrations, from starts that learned potentials proposed, and r²SCAN+rVV10, optB88-vdW and RPBE are single points on those structures. optB88-vdW is close kin to rev-vdW-DF2, so their agreement shows little, and RPBE has no dispersion, so it binds large fragments too weakly. A star marks what is adsorbed. Each fragment is alone in its cell on a clean face, where a film that grows is crowded and rough. Energies are electronic, with no zero-point energy unless they say so. The slab is Mo48Si24, with its lowest 32 atoms held, in a cell of 1.35 nm² by 25 Å, with a dipole correction. Its k-mesh is 2×2 shifted for structures and 3×3 shifted for energies, which are extrapolated from a Gaussian smearing of 0.2 eV. Each energy had a search for lower electronic states. rev-vdW-DF2's also tested for a magnet, and the other methods have spin only where it found one. Wavenumbers are with the slab held still, so by the reduced mass the stretch of a bond to one of its atoms is too low, by up to about half where that atom is much the lighter. Reactants and products are each at their lowest found, and apart, from runs that aren't among those timed here. Atoms count as bonded within 1.22 times the sum of their covalent radii plus 0.1 Å, and hollows of different stacking aren't told apart.", "search": "The learned potential PET-MAD began 18 scans and 40 guesses with the bonds half made, and refined the lowest, which it also tried at 24 other places. Another learned potential climbed from 32 copies of the lowest tops. DFT tried 1 of the lowest paths, and a lower one may exist. Moves between sites and conformers are taken to be faster than the step. One calculator jumped between all these structures, which is the likely cause of any warning on its trajectory's energy.", "known_errors": ["Against 15 barriers of small molecules on Ru, Rh, Ir and NiAl, derived from measurements (three are those of functionals that match molecular beams, one of them RPBE), the mean absolute error was 0.41 eV (46% of the mean size) in rev-vdW-DF2, 0.50 (55%) in r²SCAN+rVV10, 0.35 (39%) in optB88-vdW and 0.16 (18%) in RPBE. On average rev-vdW-DF2 put the 7 from the gas 0.56 eV (77%) too low, the 5 splittings on the surface 0.29 eV (31%) too low and the 3 recombinations 0.28 eV (22%) too high. In rev-vdW-DF2, 29 differences between them of over 0.2 eV (0.87 on average) were 58% off, and 86% had the right sign. So rev-vdW-DF2 missed our pass mark (0.2 eV and 25%, with differences under 50% off and 85% right in sign). RPBE met it. Trends between faces are barely tested. No measured case had a halogen, a precursor or a large ligand, or was on Mo or a silicide.", "A random 162 steps were searched again on PET-MAD alone, about three times as hard and from another seed. In rev-vdW-DF2 its top was over 0.1 eV lower (about 14% of a typical barrier) in 24, and that much higher in 11. Only 10 of the lower ones were converged saddles that lead to the products, and those were at most 0.5 eV lower.", "As a test of the program alone, VASP made r²SCAN+rVV10 single points on the same structures for 1099 steps of smaller fragments without spin. Its barriers differed from our DFT code's by a mean 0.004 eV (0.6% of their mean size), and by at most 0.03."], "outcome": "The top is a saddle that was converged on DFT's forces, with a negative curvature along its mode. DFT relaxations from its two sides gave the structures before and after it. Those could stop at 0.05 eV/Å, so either may be a shelf and no true minimum.", "top_above_the_reactants_eV": {"rev-vdW-DF2": 0.56, "r²SCAN+rVV10": 0.54, "optB88-vdW": 0.58, "RPBE": 0.42, "range": "0.16 eV, 30% of their mean size (0.04 eV without RPBE)"}, "reaction_energy_eV": {"rev-vdW-DF2": 0.32, "r²SCAN+rVV10": 0.28, "optB88-vdW": 0.33, "RPBE": 0.09, "range": "0.24 eV, 94% of their mean size (0.05 eV without RPBE)", "signs": "agree"}, "rates": {"about": "By transition-state theory, at kT/h over the highest in free energy of the top and the two sides, with no tunnelling, diffusion or count of equivalent paths. Where two fragments meet, a constant is per site, and is to be multiplied by both coverages. The adsorbate's atoms vibrate harmonically on a rigid slab, with imaginary modes and those under 50 cm⁻¹ raised to that, which understates the entropy of what is loosely bound.", "°C": [200, 300, 400], "forward": {"rev-vdW-DF2_zero_point_change_to_the_top_eV": -0.01, "rev-vdW-DF2_prefactor_over_the_top_at_300_°C_per_s": "1.5e+12", "log10_rate_constant_per_s": {"rev-vdW-DF2": [6.3, 7.3, 8.0], "r²SCAN+rVV10": [6.4, 7.4, 8.1], "optB88-vdW": [6.0, 7.1, 7.9], "RPBE": [7.7, 8.5, 9.0], "range": [1.7, 1.4, 1.1], "range_without_RPBE": [0.4, 0.3, 0.2]}}, "backward": {"rev-vdW-DF2_zero_point_change_to_the_top_eV": 0.01, "rev-vdW-DF2_prefactor_over_the_top_at_300_°C_per_s": "1.3e+12", "log10_rate_constant_per_s": {"rev-vdW-DF2": [9.5, 9.9, 10.3], "r²SCAN+rVV10": [9.2, 9.7, 10.1], "optB88-vdW": [9.4, 9.9, 10.2], "RPBE": [8.5, 9.1, 9.6], "range": [1.0, 0.8, 0.7], "range_without_RPBE": [0.3, 0.2, 0.2]}}}, "in_rev-vdW-DF2": {"apart": {"SiIOH*": "Si to 1 Mo and 1 Si; I to 1 Mo", "OH*": "O to 1 Si", "SiI*": "Si to 2 Mo and 2 Si"}, "along_the_path": {"before": {"eV_against_the_top_on_the_structures_mesh": -0.01, "parting_O1–Si3_Å": 1.99, "bonded": "O to 1 Si; Si to 2 Mo and 2 Si"}, "top": {"eV_against_the_top_on_the_structures_mesh": 0.0, "parting_O1–Si3_Å": 2.21, "bonded": "O to 1 Si; Si to 2 Mo and 2 Si"}, "after": {"eV_against_the_top_on_the_structures_mesh": -0.26, "parting_O1–Si3_Å": 3.11, "bonded": "O to 1 Mo and 1 Si; Si to 2 Mo and 2 Si"}}, "at_the_top": {"bonds_to_the_slab_Å": {"O1–Si(s)": [1.77], "Si3–Mo(s)": [2.49, 2.52], "Si3–Si(s)": [2.54, 2.57]}, "own_bonds_Å": {"O1–H2": 0.98, "O1–Si3": 2.21, "Si3–I4": 2.47}, "bader_charge_e": -0.78, "bader_charges_e": {"O1": -1.37, "H2": 0.56, "Si3": 0.47, "I4": -0.44}, "work_function_eV": {"clean": 4.7, "with_it": 4.78}, "d_band_centre_of_the_bonded_atoms_when_clean_eV": -0.28, "largest_move_of_a_slab_atom_Å": 0.15, "wavenumbers_cm-1": "91i 23 38 104 126 199 205 439 493 558 815 3597", "structure_Å": "O1 0.00 0.00 1.84; H2 -0.81 -0.36 2.25; Si3 -0.11 2.17 1.41; I4 -0.19 2.90 3.77; Si(s) -0.01 -0.02 0.06; Mo(s) -1.62 2.03 -0.57; Mo(s) 1.51 2.26 -0.51; Si(s) -0.06 4.29 0.00"}}, "run_times": ["a search for a fragment's poses with the learned potential PET-MAD (76 atoms): 499 s on 16 vCPUs (Intel Xeon).", "a search for a step's saddles with the learned potential PET-MAD (76 atoms): 1,174 s on 16 vCPUs (AMD EPYC).", "rev-vdW-DF2 search for a saddle and its ends in our DFT code, with the learned potential PET-MAD choosing the steps (76 atoms): 667 s on 16 vCPUs (AMD EPYC).", "rev-vdW-DF2 relaxation of a slab in our DFT code (72 atoms): 31 s on 16 vCPUs (AMD EPYC).", "rev-vdW-DF2 single point on a slab in our DFT code, with a search for lower electronic states, 3 runs (72 to 76 atoms): 15 to 229 s each on 16 vCPUs (AMD EPYC).", "r²SCAN+rVV10 single point on a slab in our DFT code, with a search for lower electronic states, 2 runs (72 to 76 atoms): 108 to 206 s each on 16 vCPUs (AMD EPYC, Intel Xeon).", "optB88-vdW single point on a slab in our DFT code, with a search for lower electronic states, 2 runs (72 to 76 atoms): 43 to 69 s each on 16 vCPUs (AMD EPYC, Intel Xeon).", "RPBE single point on a slab in our DFT code, with a search for lower electronic states, 2 runs (72 to 76 atoms): 35 to 113 s each on 16 vCPUs (AMD EPYC, Intel Xeon).", "searches for saddles and their ends with a learned potential, and not DFT (76 atoms): 19 s on one shared H100.", "rev-vdW-DF2 force constants of an adsorbate by finite differences in our DFT code (76 atoms): 465 s on 16 vCPUs (Intel Xeon)."]}